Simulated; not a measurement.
{"formula": "InGa3P4", "space_group": "P-43m", "property": "phonon-limited carrier mobility", "of": {"carriers": "holes"}, "method": {"name": "Iterated Boltzmann equation with all phonons and electron–phonon matrix elements in PBEsol at the structure given, dipoles and quadrupoles included, on bands that our own script fitted to HSE06's, with spin–orbit coupling in the bands but not in the permittivities", "program": "ABINIT 10.8.3, and our DFT code for HSE06's bands", "known_error": "It leaves out defects, dopants and two-phonon scattering, and in our tests on ten mobilities it gave 0.7 to 3.2 times the measured value, and typically 1.7 times."}, "notes": ["The mobility is the ordered model's. Order can split the bands' edges, and scattering by disorder is left out, so the disordered alloy's may be several times lower.", "The remaining notes are on the crystal's structure and ground state.", "The gap in r²SCAN is typically 20 to 30% too narrow, by our tests."], "structure": {"cell": {"a": 5.566}, "sites": [["In", "1a", 0, 0, 0], ["Ga", "3c", 0, 0.5, 0.5], ["P", "4e", 0.2602, 0.2602, 0.2602]], "relaxed_in": "r²SCAN", "starting_structure": "an ordered model of a disordered alloy, made by putting other elements into a structure from the Materials Project or the Crystallography Open Database and relaxing it with the learned potential PET-OMat"}, "values": {"drift_mobility_300K_cm2_per_V_s": 210, "weighted_mobility_300K_cm2_per_V_s": 190, "diffusion_coefficient_300K_cm2_per_s": 5.4, "momentum_relaxation_time_300K_fs": 66, "acoustic_branches_share_of_resistance_to_nearest_5_percent": 25, "conductivity_mass_300K_in_electron_masses": 0.55, "density_of_states_mass_of_all_valleys_300K_in_electron_masses": 0.94, "effective_density_of_states_300K_1e19_per_cm3": 2.3, "modelled_seebeck_coefficient_at_1e18_per_cm3_300K_microvolt_per_K": 440, "modelled_highest_power_factor_300K_microwatt_per_cm_K2": 23, "electronic_permittivity": 9.2, "static_permittivity": 11.5, "highest_phonon_energy_meV": 47}, "ground_state": {"method": "r²SCAN", "program": "our DFT code", "energy_above_hull_meV_per_atom": 25, "magnetic_order": "none"}, "notes_on_the_results": {"notes": ["The holes lie in one valley at Γ. The band nearest the gap holds 90% of the holes, and the next bands hold the rest.", "The permittivities are PBEsol's, with its gap widened by 0.93 eV, as much as HSE06 widens it between PBEsol's edges. 1/ε∞ − 1/ε₀, together with the polar phonons' energy, sets how strongly those of long wavelength scatter. At shorter wavelengths the scattering keeps more of PBEsol's own screening.", "The Seebeck coefficient and the power factor are from a model with these carriers alone, in which the conductivity is a power of the energy, fitted to the Boltzmann equation's solution. The power factor is the highest within the doping that the model covers, at about 3 × 10¹⁹ per cm³. The model leaves out scattering by dopants, screening by their carriers, and phonon drag. In our tests on 19 samples of seven crystals, within the doping that it covers, the model gave 0.3 to 1.4 times the measured Seebeck coefficients, and typically 0.8 times. It gave 1.2 to 6 times four measured power factors. With a third as many wavevectors the power factor is 22% higher.", "With PBEsol's own bands (conductivity mass 0.58 mₑ) and electronic permittivity (11.0), the mobility would be about the same. With a third as many wavevectors for the carriers, the mobility is 6% higher."]}, "run_times": {"this_property": ["ABINIT, PBEsol search for band valleys with its ground state (8 atoms, bands with spin–orbit coupling): 27 min on 32 vCPUs (Intel Xeon).", "ABINIT, PBEsol DFPT electron–phonon coupling with its ground state and iterative Boltzmann mobilities (8 atoms, 3×3×3 q-mesh, k-meshes up to 38×38×38 near the band edge, bands with spin–orbit coupling): 3.1 h on 60 vCPUs (Intel Xeon)."]}}